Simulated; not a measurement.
{"formula": "PbS", "space_group": "Fm-3m", "property": "a dopant's or impurity's charge states, levels and formation energy", "of": {"defect": "interstitial Li"}, "series": ["Guests between the atoms in PbS (Fm-3m)", "Li between the atoms in different crystals"], "results": {"r²SCAN+rVV10": {"method": {"name": "r²SCAN+rVV10 supercell at one k-point, searched from several starting structures in PBEsol, corrected for its size, and set against HSE06's band edges, with the energies of the states that are stable or nearly so from a larger supercell of 128 atoms at four k-points", "program": "VASP 6.6.1 for the supercells and the alignment of the band edges, and our DFT code for the host's permittivities, gap in HSE06 and competing phases, with our own scripts for the search, the relaxations and the size correction", "known_error": "As it's run here, against 10 measured levels of interstitials (all in Si or Ge), this method was 0.08 eV off on average, or 7% of the gap (18% at worst), where guessing mid-gap is 27% off. Any that it didn't find in the gap (2) count as at its edge. That passed our mark. For impurities of all sorts it missed our pass mark in Ge, since it lacked over a fifth of the levels and it often mistook the change from one guest to another: 29 levels were 24% of the gap off on average, and mostly too high. The tests of the method as it's run here weren't blind: the calculation, and our rules for which values count, were refined after results on those cases had been seen, though nothing was fitted to them. Formation energies were checked only for 8 interstitial 3d metals in Si, and were 0.43 eV (16%) from measured ones on average, and mostly too low.", "formation_energies": "They are VASP's, all shifted by under 0.01 eV, which is our DFT code's difference from it on single points at a charge of +1, each with its own elements. That is because VASP's PAW files here are lighter."}, "values": {"host_band_gap_in_HSE06_eV": 0.8, "stable_charges": [1, 0], "transition_levels": [{"charges": "+1/0", "rests_on": "a hydrogen-like model with r²SCAN's band mass", "above_valence_band_eV": 0.8, "below_conduction_band_eV": 0.0, "kind": "shallow donor"}], "formation_energy_with_fermi_level_at_valence_band_top_eV": {"+1": 0.37, "0": 1.18}, "formation_energy_with_fermi_level_in_mid_gap_eV": 0.77, "growth_for_these_energies": {"favours_the_defect": "most", "chemical_potentials_from_elements_at_0_K_eV": {"Li": -1.6}, "in_equilibrium_with": ["elemental Pb", "solid Li₂S from the Materials Project"]}}, "bader_charges": {"method": "Bader's partition of r²SCAN+rVV10's density in our DFT code, on VASP's structures and spins, in units of e. They are usually much smaller than formal charges.", "by_the_cell's_charge": {"+1": {"guest": 0.87, "nearest_neighbours": [{"element": "Pb", "count": 4, "mean_charge": 1.01, "in_the_perfect_crystal": 1.06}, {"element": "S", "count": 4, "mean_charge": -1.13, "in_the_perfect_crystal": -1.06}]}}}, "second_code": {"method": "Our DFT code repeated the stable states in r²SCAN+rVV10 as single points on VASP's structures and spins, with its own PAW files and its own energies of the elements. It then searched each for a lower electronic state, with the spin free and the atoms held. The structures, the band edges, any change in a larger supercell and any hydrogen-like estimate are taken from the first calculation, so those aren't checked.", "formation_energy_from_the_elements_in_mid_gap": {"VASP_eV": -0.83, "dft_eV": -0.83, "difference_as_percent": 0.0}, "search_by_charge": {"+1": "It found no state more than 0.05 eV lower."}}}, "HSE06": {"method": {"name": "HSE06 supercell at one k-point, with the atoms relaxed from where r²SCAN+rVV10 left them after a search in PBEsol, and corrected for its size, with r²SCAN+rVV10's changes of energy in a larger supercell of 128 atoms at four k-points", "program": "Our DFT code, after the semilocal runs in VASP 6.6.1, with our own scripts for the search, the relaxations and the size correction", "known_error": "As it's run here, against 9 measured levels of interstitials (all in Si or Ge), this method was 0.13 eV off on average, or 12% of the gap (28% at worst), where guessing mid-gap is 26% off. Any that it didn't find in the gap (2) count as at its edge. That missed our pass mark, since it lacked over a fifth of the levels. It gave no value for 1 more. For impurities of all sorts it missed our pass mark in Ge, since it lacked over a fifth of the levels and it often mistook the change from one guest to another: 30 levels were 24% of the gap off on average, and mostly too high. The tests of the method as it's run here weren't blind: the calculation, and our rules for which values count, were refined after results on those cases had been seen, though nothing was fitted to them."}, "values": {"host_band_gap_eV": 0.8, "stable_charges": [1, 0], "transition_levels": [{"charges": "+1/0", "rests_on": "a hydrogen-like model with r²SCAN's band mass", "above_valence_band_eV": 0.8, "below_conduction_band_eV": 0.0, "kind": "shallow donor"}]}}, "DD-RSH-CAM": {"method": {"name": "DD-RSH-CAM supercell at one k-point, with the atoms relaxed from where r²SCAN+rVV10 left them after a search in PBEsol, and corrected for its size, with r²SCAN+rVV10's changes of energy in a larger supercell of 128 atoms at four k-points", "program": "Our DFT code, after the semilocal runs in VASP 6.6.1, with our own scripts for the search, the relaxations and the size correction", "known_error": "As it's run here, against 9 measured levels of interstitials (all in Si or Ge), this method was 0.23 eV off on average, or 20% of the gap (54% at worst), and mostly too high, where guessing mid-gap is 26% off. Any that it didn't find in the gap (2) count as at its edge. That missed our pass mark, since it lacked over a fifth of the levels. It gave no value for 1 more. For impurities of all sorts it missed our pass mark in Ge, since it lacked over a fifth of the levels and it often mistook the change from one guest to another: 30 levels were 23% of the gap off on average, and mostly too high. The tests of the method as it's run here weren't blind: the calculation, and our rules for which values count, were refined after results on those cases had been seen, though nothing was fitted to them."}, "values": {"host_band_gap_eV": 0.59, "stable_charges": [1, 0], "transition_levels": [{"charges": "+1/0", "rests_on": "a hydrogen-like model with r²SCAN's band mass", "above_valence_band_eV": 0.59, "below_conduction_band_eV": 0.0, "kind": "shallow donor"}]}}}, "agreement": "The functionals r²SCAN+rVV10, HSE06 and DD-RSH-CAM agree that this defect can turn positive (a donor level), and that it is stable at a charge of +1 and 0. A level counts here however deep it is, and needn't dope the crystal. The one level that can be compared is (+1/0): r²SCAN+rVV10, HSE06 and DD-RSH-CAM make it shallow by the same hydrogen-like model, and differ by under 1% of the gap. These results aren't independent: the hybrids start from r²SCAN+rVV10's structures and spins, or from each other's, and try no other charge, and r²SCAN+rVV10 takes HSE06's band edges.", "formation_energy_from_the_elements_in_mid_gap": {"about": "The guest comes from its element at 0 K, and any atom that it replaces returns to its own, so no compound limits their chemical potentials. The Fermi level is in the middle of HSE06's gap, and each method has its own lowest charge there. The elements have r²SCAN's structures and magnetic orders in each method, but for weak moments and moves worth under 0.05 eV, and any change that r²SCAN found in a larger supercell is added in each. Unless it's noted otherwise, the r²SCAN and rev-vdW-DF2 values are VASP's, shifted by our DFT code's difference from it on single points in r²SCAN. The HSE06 value comes from the same code and supercells as its levels, with no dispersion forces. The rev-vdW-DF2 value comes from single points in VASP on r²SCAN's structures and spins, at each charge within 0.5 eV of the lowest in r²SCAN. HSE06's and rev-vdW-DF2's formation energies haven't been checked against measurements.", "r²SCAN+rVV10": {"program": "VASP, shifted towards our DFT code", "charge": 1, "energy_eV": -0.83}, "HSE06": {"program": "our DFT code", "charge": 1, "energy_eV": -0.8, "by_charge_with_fermi_level_at_valence_band_top_eV": {"+1": -1.2}}, "rev-vdW-DF2": {"program": "VASP, shifted towards our DFT code", "charge": 1, "energy_eV": -0.72}, "agreement": {"on_the_sign": "they agree", "spread_eV": 0.11, "spread_as_percent_of_the_mean_size": 14}}, "explaining_quantities": {"about": "These are for the first supercell, and the charges that came out stable, except those whose energy is only an estimate. Each functional relaxes from the last one's structure, and stops once it's predicted to gain under 8 meV more (16 in r²SCAN, after its first step), so distances may be a few hundredths of an Å off its own minimum, or still the last one's. One k-point can split bonds that should be equal, by as much as 6% for a soft centre in a narrow gap, and so a splitting of that size doesn't show a real distortion. A guest's move off its site may be false too. Orbitals are Kohn–Sham ones at the supercell's one k-point, which misses the band edges, and count from that functional's own valence-band top with no correction for the cell's charge, so they aren't transition levels. The nearest atoms needn't all be bonded.", "host_band_edges_on_r²SCAN+rVV10's_structure_with_the_mean_potentials_aligned": {"r²SCAN+rVV10": {"valence_band_top_eV": 0.0, "conduction_band_bottom_eV": 0.6}, "HSE06": {"valence_band_top_eV": -0.15, "conduction_band_bottom_eV": 0.66}}, "host_static_permittivity_in_r²SCAN_principal_values": [217.1, 217.1, 217.1], "r²SCAN+rVV10": {"moments_and_shares": "within VASP's atomic spheres", "by_charge": {"+1": {"no_atom_moved_in_this_functional": true, "nearest_atoms_Å": {"S": [2.47, 2.48, 2.49, 2.5], "Pb": [2.83, 2.84, 2.85, 2.86]}, "largest_move_of_a_host_atom_Å": 0.28, "the_cell's_moment_μB": 0, "highest_filled_orbital": {"eV": -0.37, "percent_on_the_guest": 0}, "lowest_empty_orbital": {"eV": 0.89, "percent_on_the_guest": 1}}}}, "HSE06": {"moments_and_shares": "Hirshfeld's and Voronoi's, in our DFT code", "by_charge": {"+1": {"nearest_atoms_Å": {"S": [2.46, 2.47, 2.49, 2.49], "Pb": [2.84, 2.84, 2.85, 2.85]}, "largest_move_of_a_host_atom_Å": 0.28, "the_cell's_moment_μB": 0, "highest_filled_orbital": {"eV": -0.4, "percent_on_the_guest": 0}, "lowest_empty_orbital": {"eV": 1.13, "percent_on_the_guest": 1}}}}, "DD-RSH-CAM": {"moments_and_shares": "Hirshfeld's and Voronoi's, in our DFT code", "by_charge": {"+1": {"nearest_atoms_Å": {"S": [2.46, 2.47, 2.48, 2.49], "Pb": [2.83, 2.84, 2.84, 2.85]}, "largest_move_of_a_host_atom_Å": 0.28, "the_cell's_moment_μB": 0, "highest_filled_orbital": {"eV": -0.44, "percent_on_the_guest": 0}, "lowest_empty_orbital": {"eV": 0.93, "percent_on_the_guest": 1}}}}}, "structure": {"host": {"relaxed_in": "r²SCAN+rVV10", "relaxed_by": "our DFT code", "cell": {"a": 5.942}, "sites": [["Pb", "4a", 0, 0, 0], ["S", "4b", 0.5, 0.5, 0.5]], "starting_structure": "a measured one from the Crystallography Open Database"}, "defect_in_r²SCAN+rVV10": {"supercell_vectors_Å": [[8.913, 0.0, -8.913], [0.0, 8.913, -8.913], [8.913, 8.913, 0.0]], "the_16_nearest_atoms_from_the_guest_by_charge_Å": {"+1": [["S", -1.44, 1.4, 1.44], ["S", 1.45, 1.4, -1.45], ["S", 1.44, -1.44, 1.43], ["S", -1.44, -1.44, -1.45], ["Pb", 1.65, 1.63, 1.64], ["Pb", -1.64, 1.62, -1.65], ["Pb", -1.64, -1.67, 1.63], ["Pb", 1.64, -1.67, -1.64], ["Pb", -1.49, 4.41, 1.48], ["Pb", 1.49, 4.41, -1.49], ["Pb", -1.49, 1.47, 4.43], ["Pb", -4.43, 1.47, 1.49], ["Pb", 4.43, 1.47, -1.49], ["Pb", 1.49, 1.47, -4.44], ["Pb", 1.49, -1.51, 4.43], ["Pb", 4.44, -1.51, 1.48]]}}}, "notes": {"on all the methods": ["Charges from +1 to −1 were calculated, in a supercell of 54 atoms whose images lie 12.6 Å apart. There, at one mean-value k-point, away from Γ, VASP relaxed 21 defect structures with PBEsol, and then, with r²SCAN+rVV10, the best at each charge that the defect held. A relaxation stops, often at its first step in the second functional, once it is predicted to gain under 4 meV more in the first or 8 meV in the second (16 after its first step), and that gain is counted. One that runs out of steps may have up to 50 meV left. The size correction (after Kumagai and Oba) uses a static permittivity of over 200. Of the structures in PBEsol, 16 began from random places, at a charge of +1. An earlier best structure at each such charge was also relaxed further in PBEsol, towards a tolerance of 0.2 meV. Where PBEsol left other forms near the best there, the lowest few were relaxed in r²SCAN+rVV10 too. That stage found no clearly lower state that is counted.", "Only its likeliest places and some random ones were calculated, so a lower one may have been missed.", "A guest that takes a host atom's site, and leaves that atom between the others, can count as this defect too, but the search often misses such forms. The values aren't compared with those of the two as separate defects, which may cost less.", "Only the nearest neighbours are listed, so longer bonds may be left out.", "Every value leaves out spin–orbit coupling, which in r²SCAN+rVV10 narrows the host's gap by 0.48 eV (82%).", "The host was relaxed with its symmetry kept. On a coarser k-mesh that both codes took, VASP's gap with the supercell's PAW files differs from our DFT code's in HSE06 by +0.011 eV (+1.4%), and in DD-RSH-CAM by +0.051 eV (+8.7%). The conduction-band bottom is set by our DFT code's gap, so depths below it from VASP's cells would change by as much against VASP's own.", "DD-RSH-CAM's share of exact exchange comes from the electronic permittivity in r²SCAN, and wasn't made self-consistent. Fitted to the screening in the random-phase approximation on r²SCAN's bands, its inverse range is 1.22 Å⁻¹.", "Spin–orbit coupling closes the host's gap in r²SCAN, or nearly does, and may invert its bands, so that gap's change may understate how far the edges move.", "The search can still miss a lower structure. In 91 settled defects of a random sample, twelve further random starting structures at each charge that they held lowered the least energy at some Fermi level by over 0.1 eV in 11, in r²SCAN's first supercell. The median of those falls was 0.4 eV (17% of the gap), and the largest 1.9 eV. Counting unstable charges too, 27 of 424 states fell by over 0.1 eV. This record's search had one more round than was tested there, and how often that still misses a structure wasn't measured.", "To scale any error here, 0.1 eV is 12% of this crystal's gap in HSE06. The tests and other runs of ours that the methods' notes cite mostly used earlier builds of the programs."], "on r²SCAN+rVV10": ["Aligned by the mean electrostatic potential, HSE06's valence-band top lies 0.15 eV below r²SCAN+rVV10's, and its conduction-band bottom 0.06 eV above r²SCAN+rVV10's, whose gap is 0.60 eV with the supercell's settings. Unless it is said below, a deep level stays put while those edges move, so its depth changes by that edge's shift.", "With r²SCAN+rVV10, VASP also relaxed the states that are stable or nearly so in a larger supercell, of 128 atoms whose images lie 16.8 Å apart, and corrected them likewise. That changed their energies by −0.04 eV at +1. In that cell they and the perfect crystal were last relaxed with four k-points in place of one, which by itself changed their energies by up to 0.01 eV. The results include those changes, while the structures are the first cell's. Any other charge takes the change of the nearest one that was repeated. Counting from the valence-band top, the first cell alone gave (+1/0) shallow, under 0.01 eV from the conduction-band bottom by a hydrogen-like model.", "The level (+1/0) is shallow: no deeper state of its electron was found by a search that began in PBEsol, and a hydrogen-like model with a calculated band mass of 0.19 free-electron masses binds it by under 0.01 eV.", "At a charge of +1, it has 4 S at 2.47 to 2.50 Å and 4 Pb at 2.84 Å.", "From its element at 0 K, whatever else that would form, it costs 1.60 eV less.", "The chemical potentials rest on energies at 0 K in r²SCAN+rVV10, by our DFT code, of the elements, the host and any competing phases, each relaxed within its symmetry and searched for lower magnetic states in small cells. Those phases were picked from lists of known and predicted crystals by earlier calculations and learned potentials' estimates, so one may have been missed. Unmeasured cells that seem to be only the host with a little of the guest weren't counted."], "on HSE06": ["Our DFT code then relaxed the perfect cell and two of the defect's structures in HSE06, on the same lattice but without dispersion forces. The perfect cell's atoms hardly moved. The valence-band top is the perfect cell's highest level, moved by HSE06's step from its k-point to the true top, and the gap of 0.8 eV is HSE06's by our DFT code.", "At each structure's end our DFT code searched for a lower electronic state, with the net spin free. The atoms were held in that search, so it can miss a state that is lower only once they have moved. For the states that count it found none more than 0.03 eV lower.", "With r²SCAN+rVV10, VASP also relaxed the states that are stable or nearly so in a larger supercell, of 128 atoms whose images lie 16.8 Å apart, and corrected them likewise. That changed their energies by −0.04 eV at +1. In that cell they and the perfect crystal were last relaxed with four k-points in place of one, which by itself changed their energies by up to 0.01 eV. HSE06 wasn't run in that cell, and its energies at those charges are given the same changes. Any other charge takes the change of the nearest one that was repeated.", "As the Fermi level rises through the gap, the defect's charge goes from +1 to 0. (+1/0) is shallow: no deeper state of its electron was found, and a hydrogen-like model with a calculated band mass of 0.19 free-electron masses binds it by under 0.01 eV. No negative state was found to be stable in the gap.", "Counting from the valence-band top, the study from r²SCAN+rVV10's energies, in the same gap, has (+1/0) shallow, under 0.01 eV from the conduction-band bottom by a hydrogen-like model.", "At a charge of +1, it has 4 S at 2.46 to 2.49 Å and 4 Pb at 2.84 Å.", "In HSE06 some of the charge is in a band at a charge of 0, so that state is left out.", "The defect's own relaxation in HSE06 gained 0.00 eV at +1.", "These further numbers aren't settled. A state at a charge of 0 isn't counted, since some of the charge is in a band. If it is counted, then by HSE06's own states, at +1 and 0, (+1/0) lies 0.21 eV inside the conduction band. The energy of so spread an electron depends on the cell. At its one k-point, the perfect crystal's lowest empty level lies 0.35 eV above the conduction-band bottom, and the electron gains up to 0.09 eV by exchange with itself.", "A shallow level's depth isn't the hybrid's own, since the model takes the mass and permittivity that the study in r²SCAN used."], "on DD-RSH-CAM": ["Our DFT code then relaxed the perfect cell and two of the defect's structures in DD-RSH-CAM, on the same lattice but without dispersion forces. The perfect cell's atoms hardly moved. The valence-band top is the perfect cell's highest level, moved by DD-RSH-CAM's step from its k-point to the true top, and the gap of 0.6 eV is DD-RSH-CAM's by our DFT code. DD-RSH-CAM's share of exact exchange falls from 100% at short range to 7% at long range, which is the inverse of the crystal's electronic permittivity, and is half way between at 0.4 Å.", "At each structure's end our DFT code searched for a lower electronic state, with the net spin free. The atoms were held in that search, so it can miss a state that is lower only once they have moved. For the states that count it found none more than 0.03 eV lower.", "With r²SCAN+rVV10, VASP also relaxed the states that are stable or nearly so in a larger supercell, of 128 atoms whose images lie 16.8 Å apart, and corrected them likewise. That changed their energies by −0.04 eV at +1. In that cell they and the perfect crystal were last relaxed with four k-points in place of one, which by itself changed their energies by up to 0.01 eV. DD-RSH-CAM wasn't run in that cell, and its energies at those charges are given the same changes. Any other charge takes the change of the nearest one that was repeated.", "As the Fermi level rises through the gap, the defect's charge goes from +1 to 0. (+1/0) is shallow: no deeper state of its electron was found, and a hydrogen-like model with a calculated band mass of 0.19 free-electron masses binds it by under 0.01 eV. No negative state was found to be stable in the gap.", "Counting from the valence-band top, the study from r²SCAN+rVV10's energies, in HSE06's gap of 0.8 eV, has (+1/0) shallow, under 0.01 eV from the conduction-band bottom by a hydrogen-like model.", "At a charge of +1, it has 4 S at 2.46 to 2.49 Å and 4 Pb at 2.84 Å.", "In DD-RSH-CAM some of the charge is in a band at a charge of 0, so that state is left out.", "The defect's own relaxation in DD-RSH-CAM gained 0.00 eV at +1.", "These further numbers aren't settled. A state at a charge of 0 isn't counted, since some of the charge is in a band. If it is counted, then by DD-RSH-CAM's own states, at +1 and 0, (+1/0) lies 0.20 eV inside the conduction band. The energy of so spread an electron depends on the cell. At its one k-point, the perfect crystal's lowest empty level lies 0.37 eV above the conduction-band bottom, and the electron gains up to 0.12 eV by exchange with itself.", "A shallow level's depth isn't the hybrid's own, since the model takes the mass and permittivity that the study in r²SCAN used."]}, "run_times": ["HSE06 single point, with a search for lower states, in our DFT code (54 atoms): 236 s on 8 vCPUs (AMD EPYC).", "HSE06 relaxation, with a search for lower states, in our DFT code, 3 runs (54 to 55 atoms): 85 to 776 s each on 8 vCPUs (AMD EPYC, Intel Xeon).", "HSE06 band edges of the host in our DFT code (2 atoms): 5 s on 16 vCPUs (AMD EPYC).", "DD-RSH-CAM single point, with a search for lower states, in our DFT code (54 atoms): 211 s on 8 vCPUs (AMD EPYC).", "DD-RSH-CAM relaxation, with a search for lower states, in our DFT code, 3 runs (54 to 55 atoms): 161 to 797 s each on 8 vCPUs (AMD EPYC, Intel Xeon).", "DD-RSH-CAM band edges of the host in our DFT code (2 atoms): 6 s on 16 vCPUs (AMD EPYC).", "HSE06 single point of a reference in our DFT code (1 atoms): 7 s on 8 vCPUs (AMD EPYC).", "r²SCAN+rVV10 single point, with a search for lower states, in our DFT code, 2 runs (54 to 55 atoms): 29 to 49 s each on 8 vCPUs (AMD EPYC, Intel Xeon).", "r²SCAN+rVV10 single point of a reference in our DFT code (1 atoms): 7 s on 8 vCPUs (Intel Xeon)."]}